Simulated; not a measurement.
{"title": "an adsorbed RuOCl₂ taking Cl from the terrace, and leaving as RuOCl₃, on Ru(10-10) with 4 Cl on the cell's terrace", "sort": "a metal adatom's uptake of a ligand, and its desorption", "process": "chemical etching, by neutral molecules or atoms in a vacuum, with no ions, light or solvent", "equation": "*RuOCl₂ + *Cl → RuOCl₃(g)", "notation": "A star marks an atom or group that is bound to the metal, and (g) one molecule in the gas. The adatom is written with every ligand that touches it, whether or not that also touches the terrace.", "surface": "Ru(10-10), with one Ru adatom as *RuOCl₂, and 4 further Cl on the terrace in each cell (4.4 per nm²). A learned potential relaxed 240 arrangements, and DFT 3 of the lowest that have just those ligands on the adatom, a further Cl near it and a whole terrace. The lowest that kept those ligands and the terrace in DFT is used, and another form may be lower.", "series": [{"series": "A metal's adatom takes a ligand from the terrace and desorbs (the element that it takes: Cl; the atoms of that element that it already has: 2; its other ligands, which are O atoms: 1; the atoms of that element on the cell's terrace: 4)", "what_changes": "the metal and its face", "here": "Ru on Ru(10-10)"}, {"series": "A metal's adatom takes a ligand from the terrace and desorbs (the metal and its face: Ru on Ru(10-10); the atoms of that element that it already has: 2; its other ligands, which are O atoms: 1; the atoms of that element on the cell's terrace: 4)", "what_changes": "the element that it takes", "here": "Cl"}, {"series": "A metal's adatom takes a ligand from the terrace and desorbs (the metal and its face: Ru on Ru(10-10); the element that it takes: Cl; its other ligands, which are O atoms: 1; the atoms of that element on the cell's terrace: 4)", "what_changes": "the atoms of that element that it already has", "here": 2}, {"series": "A metal's adatom takes a ligand from the terrace and desorbs (the metal and its face: Ru on Ru(10-10); the element that it takes: Cl; the atoms of that element that it already has: 2; the atoms of that element on the cell's terrace: 4)", "what_changes": "its other ligands, which are O atoms", "here": 1}, {"series": "A metal's adatom takes a ligand from the terrace and desorbs (the metal and its face: Ru on Ru(10-10); the element that it takes: Cl; the atoms of that element that it already has: 2; its other ligands, which are O atoms: 1)", "what_changes": "the atoms of that element on the cell's terrace", "here": 4}], "method": {"slab": "The slab was cut from the bulk crystal, with 8 atomic layers. The lowest 4 are held at the bulk's places. For this record DFT relaxed all but the 32 held atoms of the slab's 72 (Ru₆₅OCl₆), in a periodic cell of 10.79 by 10.07 Å at 122° (0.92 nm²) that is 22.5 Å high.", "dft": "Plane-wave PAW DFT, with a cutoff of 540 eV (around which the plane waves fade out), a 3×3 mesh of k-points centred on Γ, Gaussian smearing of 0.2 eV and a dipole correction. Each gas is one molecule in a box, at the same cutoff. Structures were converged on r²SCAN+rVV10's own forces, to 0.03 eV/Å unless a doubt says otherwise, by our optimiser, in which a learned potential only chooses the next point. Each energy is then a single point with a search for lower electronic states, magnetic ones included. The values in rev-vdW-DF2 and RPBE are such single points on r²SCAN+rVV10's structures, and not those methods' own minima or saddles. RPBE has no dispersion term, so can put a state that dispersion binds, as it does a large adsorbed molecule, far too high.", "search": "Paths were searched with the potential PET-MAD (PET-MAD-S 1.6, learned from r²SCAN without spin), with D3(BJ) added. From 4 choices of reacting atoms it relaxed 384 poses with the bonds half made, tried to climb from 18 of them to saddles, and drove the bonds from 40 other starts, and found 58 paths, repeats included. The choices were of these sorts: with Cl pulled along the terrace; with Cl pulled off the terrace. 9 of the lowest paths were then tried in DFT. Each saddle has a negative curvature in DFT, and was followed down on both sides. A lower path, or another reaction altogether, may exist. Beside those counts, a second search from 52 new starts, with another learned potential, offered DFT three further paths. The path from those searches leaves out a move of over 1 Å on the terrace. So a learned potential tried 93 hops, turns and uptakes, in search of a whole route, with any minima that the terrace's symmetry or an exchange of like atoms relates taken as one. DFT sized 4 routes, by a few steps of relaxation at new minima, and across the proposed modes of new saddles. The record gives the best that DFT then followed, with each saddle converged and followed down on both sides, and from intermediate 1 on it's the earlier path. ", "zero_point_terms": "They are harmonic, from the vibrations of 14 atoms at and around the reacting bonds, with all the others held.", "warnings": "The optimiser's points go through the program's interface for dynamics, which can warn of a trajectory's energy whenever the search jumps to an unrelated structure. A real change of electronic state at a given structure shows against its single point, and is then listed as a doubt."}, "known_errors": ["This sort of step hasn't been checked against measurements. In a related check of 14 measured bonds of H, O, Cl and I atoms to metals, r²SCAN+rVV10 overbound by a mean 12% (28% in the four with a halogen), where RPBE erred by 5%.", "In 25 such steps whose site and path were searched again, from other seeds and harder, the barrier moved by a mean 0.09 eV (16%). It fell by 0.1 to 0.2 eV in four, and rose by 0.1 to 0.5 eV in six. ", "Energies are electronic ones, extrapolated to no smearing, with no zero-point, thermal or entropy terms and no spin–orbit coupling. They hold for this slab and coverage, and the slab's size wasn't varied for this case.", "The adatom stands for one that a step edge, an ion or earlier etching has supplied, and the cost of making it isn't included. Real metals often etch through a thicker reacted layer, or as dimers and trimers, which weren't calculated."], "doubts": ["The leaving molecule has an open shell, for which semilocal DFT without spin–orbit coupling is less sure. That bears only on the energies to the gas.", "Some of these results are doubtful; see the notes after them."], "reacting_bonds": {"mechanism_searched": "The adatom binds one more Cl, which may also stay bound to the terrace. The path ends at the adsorbed RuOCl₃, if that has a minimum, and the desorption is then given only as an energy.", "bonds_to_form": ["Ru65–Cl69"], "bonds_free_to_break_or_stay": ["Ru54–Cl69", "Ru60–Cl69", "Ru62–Cl69"]}, "outcome": "Two saddles were found on the path. The step's largest rise is from the surface before the step to the products apart. At the barrier's saddle another adsorbed Cl moves most. At the path's end the new ligand is on 1 terrace atom.", "values": [{"quantity": "barrier", "definition": "The energy of saddle 1 less that of the surface before the step. It's the path's largest rise from a minimum to a later saddle.", "eV": {"r²SCAN+rVV10": 0.23, "rev-vdW-DF2": 0.21, "RPBE": 0.21}, "agreement": "The slab's 2 methods with dispersion span 0.02 eV, or 9% of r²SCAN+rVV10's value.", "zero_point_term_to_add_eV": {"r²SCAN+rVV10": -0.01}}, {"quantity": "reverse barrier", "definition": "The energy of saddle 1 less that of the path's end. It's the largest such rise on the way back from the path's end, from a minimum that has the new bond, and before any clearly lower one that lacks it.", "eV": {"r²SCAN+rVV10": 0.08, "rev-vdW-DF2": 0.08, "RPBE": 0.05}, "agreement": "The slab's 2 methods with dispersion span 0.00 eV.", "zero_point_term_to_add_eV": {"r²SCAN+rVV10": 0.0}}, {"quantity": "largest rise", "definition": "Each method's own largest rise from one state to a later one, between the reactants and the products, among the states that it calculated. In r²SCAN+rVV10 it's from the surface before the step to the products apart.", "eV": {"r²SCAN+rVV10": 7.08, "rev-vdW-DF2": 6.47, "RPBE": 3.69}, "agreement": "The slab's 2 methods with dispersion span 0.61 eV, or 9% of r²SCAN+rVV10's value.", "zero_point_term_to_add_eV": {"r²SCAN+rVV10": -0.05}}, {"quantity": "reaction energy", "definition": "The energy of the products apart less that of the surface before the step. It's negative where the step releases energy. The surface after is the lowest of 3 relaxed forms.", "eV": {"r²SCAN+rVV10": 7.08, "rev-vdW-DF2": 6.47, "RPBE": 3.69}, "agreement": "The slab's 2 methods with dispersion agree on the sign, and span 0.61 eV, or 9% of r²SCAN+rVV10's value. RPBE, without dispersion, has the same sign as r²SCAN+rVV10.", "zero_point_term_to_add_eV": {"r²SCAN+rVV10": -0.05}}, {"quantity": "reaction energy before anything leaves", "definition": "The energy of the path's end less that of the surface before the step. The path's end may not be the adsorbed product's lowest form.", "eV": {"rev-vdW-DF2": 0.13}, "zero_point_term_to_add_eV": {"r²SCAN+rVV10": -0.01}}, {"quantity": "desorption energy of what leaves", "definition": "The energy of the products apart less that of the path's end. It includes the surface's relaxation afterwards, and no barrier to it was searched for. The path's end may not be the adsorbed product's lowest form.", "eV": {"r²SCAN+rVV10": 6.93, "rev-vdW-DF2": 6.34, "RPBE": 3.54}, "agreement": "The slab's 2 methods with dispersion agree on the sign, and span 0.59 eV, or 9% of r²SCAN+rVV10's value. RPBE, without dispersion, has the same sign as r²SCAN+rVV10.", "zero_point_term_to_add_eV": {"r²SCAN+rVV10": -0.04}}], "rate_constants": {"about": "log₁₀ of rates in s⁻¹ over one saddle at one site, by harmonic transition-state theory. Each takes its method's energies, and r²SCAN+rVV10's quantum vibrations of the atoms that the zero-point terms cover, with those under 50 cm⁻¹ raised to that. The spread is that of the methods with dispersion. It isn't the whole error, since tunnelling, other paths, anharmonic motion and the other atoms' entropy are left out. None is given where a barrier is too low for the theory, or from a molecule that the method binds by under 3kT. They haven't been checked against measurements, and aren't rates of growth or etching.", "tables": [{"of": "From the surface before the step over saddle 1. The products lie above this saddle, so the whole step can be far slower.", "rates": [{"celsius": 25, "log10_per_second": {"r²SCAN+rVV10": 8.9, "rev-vdW-DF2": 9.3, "RPBE": 9.2}, "spread_in_decades": 0.4}, {"celsius": 250, "log10_per_second": {"r²SCAN+rVV10": 10.5, "rev-vdW-DF2": 10.7, "RPBE": 10.7}, "spread_in_decades": 0.2}, {"celsius": 600, "log10_per_second": {"r²SCAN+rVV10": 11.4, "rev-vdW-DF2": 11.5, "RPBE": 11.5}, "spread_in_decades": 0.1}]}, {"of": "Backwards from the path's end over saddle 1.", "rates": [{"celsius": 25, "log10_per_second": {"r²SCAN+rVV10": 11.0, "rev-vdW-DF2": 11.0, "RPBE": 11.4}, "spread_in_decades": 0.0}, {"celsius": 250, "log10_per_second": {"r²SCAN+rVV10": 11.6, "rev-vdW-DF2": 11.6, "RPBE": 11.8}, "spread_in_decades": 0.0}, {"celsius": 600, "log10_per_second": {"r²SCAN+rVV10": 11.9, "rev-vdW-DF2": 11.9, "RPBE": 12.0}, "spread_in_decades": 0.0}]}]}, "notes": ["Where two minima follow each other on the path, the saddle between them wasn't located. They can differ in conformation or in bonding.", "In the surface after the step the other adsorbed Cl atoms are in the lowest arrangement that was relaxed for this record, so the energies to the gas include their rearranging.", "A separate search found no form of the adsorbed product that lies more than 0.05 eV below the path's end in r²SCAN+rVV10.", "In rev-vdW-DF2 the atoms' moments differ much from r²SCAN+rVV10's in the surface before the step, the surface after the step, saddle 1, saddle 2 and the path's end.", "In RPBE the atoms' moments differ much from r²SCAN+rVV10's in the surface before the step, the surface after the step, saddle 1, saddle 2 and the path's end."], "states": {"about": "All of these are r²SCAN+rVV10's, unless a key names another method. An atom's number is its place in the cell, and a bonded neighbour is any atom within about 1.3 times the sum of the covalent radii, which at a saddle can be a mere contact. Energies count from the surface before the step, with any arriving gas far away. An imaginary wavenumber is from DFT's curvature along a direction that the optimiser's model gave, so its size is a lower limit. Atoms' moments are Hirshfeld's. Where a molecule has no bound empty level, its LUMO is a state of its box. A d band's centre is taken from 10 eV below the Fermi level to 5 eV above. The dipole is the whole cell's, and is positive where its positive end is on top.", "in_order": [{"state": "the surface before the step", "is": "a minimum", "energy_eV": 0.0, "lengths_Å": {"Ru65–Cl69": 3.98, "Ru54–Cl69": 2.47, "Ru60–Cl69": 2.41, "Ru62–Cl69": 2.58}, "bonded_neighbours_Å": {"Ru54": "Cl69 2.47, 10 Ru at 2.61 to 2.72", "Ru60": "Cl69 2.41, Cl70 2.46, 8 Ru at 2.60 to 2.74", "Ru62": "O66 2.04, 9 Ru at 2.55 to 2.75, Cl69 2.58", "Ru65": "O66 1.94, Cl67 2.36, Cl68 2.54, Ru49 2.49, Ru62 2.55, Ru63 2.61, Ru55 2.74", "Cl69": "Ru60 2.41, Ru54 2.47, Ru62 2.58"}, "bader_charges_e": {"Ru54": 0.13, "Ru60": 0.24, "Ru62": 0.33, "Ru65": 0.62, "Cl69": -0.45}, "moments_muB": {"cell": -0.62, "Ru54": -0.01, "Ru60": 0.05, "Ru62": -0.05, "Ru65": -0.04, "Cl69": 0.0}, "work_function_eV": 5.04, "d_band_centres_from_the_fermi_level_eV": {"Ru54": -2.09, "Ru60": -2.02, "Ru62": -2.05, "Ru65": -1.57}, "cell's_moment_by_method_muB": {"r²SCAN+rVV10": 0.6, "rev-vdW-DF2": 0.0, "RPBE": 0.0}, "dipole_e_Å": -0.08}, {"state": "the path's start", "is": "a minimum", "energy_eV": 0.0, "lengths_Å": {"Ru65–Cl69": 3.98, "Ru54–Cl69": 2.47, "Ru60–Cl69": 2.41, "Ru62–Cl69": 2.58}}, {"state": "saddle 1", "is": "a saddle", "energy_eV": 0.23, "lengths_Å": {"Ru65–Cl69": 3.92, "Ru54–Cl69": 2.52, "Ru60–Cl69": 2.39, "Ru62–Cl69": 2.57}, "angles_deg": {"Ru54–Cl69–Ru65": 103, "Ru60–Cl69–Ru65": 73, "Ru62–Cl69–Ru65": 40}, "imaginary_wavenumber_per_cm": 94, "bonded_neighbours_Å": {"Ru54": "Cl69 2.52, 10 Ru at 2.61 to 2.72", "Ru60": "Cl69 2.39, 8 Ru at 2.59 to 2.73", "Ru62": "O66 2.04, 9 Ru at 2.56 to 2.74, Cl69 2.57", "Ru65": "O66 1.93, Cl67 2.37, Cl68 2.54, Ru49 2.49, Ru62 2.56, Ru63 2.61, Ru55 2.74", "Cl69": "Ru60 2.39, Ru54 2.52, Ru62 2.57"}, "bader_charges_e": {"Ru54": 0.14, "Ru60": 0.17, "Ru62": 0.33, "Ru65": 0.62, "Cl69": -0.46}, "moments_muB": {"cell": 0.01, "Ru54": 0.04, "Ru60": 0.4, "Ru62": -0.05, "Ru65": -0.04, "Cl69": 0.02}, "work_function_eV": 5.05, "dipole_e_Å": -0.08, "other_bonds_since_the_reactants": "Ru60–Cl70 parted"}, {"state": "intermediate 1", "is": "a minimum", "energy_eV": 0.16, "lengths_Å": {"Ru65–Cl69": 3.9, "Ru54–Cl69": 2.53, "Ru60–Cl69": 2.39, "Ru62–Cl69": 2.56}, "other_bonds_since_the_reactants": "Ru51–Cl70 and Ru59–Cl70 formed, and Ru60–Cl70 parted"}, {"state": "saddle 2", "is": "a saddle", "energy_eV": 0.19, "lengths_Å": {"Ru65–Cl69": 3.54, "Ru54–Cl69": 3.02, "Ru60–Cl69": 2.37, "Ru62–Cl69": 2.5}, "angles_deg": {"Ru54–Cl69–Ru65": 103, "Ru60–Cl69–Ru65": 83, "Ru62–Cl69–Ru65": 47}, "imaginary_wavenumber_per_cm": 22, "bonded_neighbours_Å": {"Ru54": "10 Ru at 2.58 to 2.71", "Ru60": "Cl69 2.37, 8 Ru at 2.58 to 2.71", "Ru62": "O66 2.06, Cl69 2.50, 9 Ru at 2.58 to 2.75", "Ru65": "O66 1.93, Cl67 2.37, Cl68 2.53, Ru49 2.48, Ru62 2.58, Ru63 2.60, Ru55 2.74", "Cl69": "Ru60 2.37, Ru62 2.50"}, "bader_charges_e": {"Ru54": 0.08, "Ru60": 0.17, "Ru62": 0.34, "Ru65": 0.64, "Cl69": -0.48}, "moments_muB": {"cell": 0.35, "Ru54": 0.08, "Ru60": 0.49, "Ru62": -0.05, "Ru65": -0.02, "Cl69": 0.03}, "work_function_eV": 5.12, "dipole_e_Å": -0.12, "other_bonds_since_the_reactants": "Ru51–Cl70 and Ru59–Cl70 formed, and Ru60–Cl70 parted"}, {"state": "intermediate 2", "is": "a minimum", "energy_eV": 0.19, "lengths_Å": {"Ru65–Cl69": 3.44, "Ru54–Cl69": 3.14, "Ru60–Cl69": 2.37, "Ru62–Cl69": 2.5}, "other_bonds_since_the_reactants": "Ru51–Cl70 and Ru59–Cl70 formed, and Ru60–Cl70 parted"}, {"state": "the path's end", "is": "a minimum", "lengths_Å": {"Ru65–Cl69": 2.47, "Ru54–Cl69": 4.04, "Ru60–Cl69": 2.4, "Ru62–Cl69": 2.87}, "bonded_neighbours_Å": {"Ru54": "10 Ru at 2.58 to 2.71", "Ru60": "Cl69 2.40, 8 Ru at 2.58 to 2.72", "Ru62": "O66 2.02, 9 Ru at 2.59 to 2.68", "Ru65": "O66 1.98, Cl67 2.39, Cl68 2.43, Cl69 2.47, Ru62 2.59, Ru49 2.61, Ru63 2.73, Ru55 2.74", "Cl69": "Ru60 2.40, Ru65 2.47"}, "bader_charges_e": {"Ru54": 0.02, "Ru60": 0.14, "Ru62": 0.3, "Ru65": 0.74, "Cl69": -0.47}, "moments_muB": {"cell": -0.29, "Ru54": 0.06, "Ru60": 0.32, "Ru62": -0.09, "Ru65": -0.34, "Cl69": 0.0}, "work_function_eV": 5.05, "dipole_e_Å": -0.08, "other_bonds_since_the_reactants": "Ru51–Cl70 and Ru59–Cl70 formed, and Ru60–Cl70 parted"}, {"state": "the surface after the step", "is": "a minimum", "bonded_neighbours_Å": {"Ru54": "10 Ru at 2.59 to 2.70", "Ru60": "8 Ru at 2.59 to 2.72", "Ru62": "8 Ru at 2.59 to 2.72"}, "bader_charges_e": {"Ru54": 0.02, "Ru60": -0.03, "Ru62": -0.03}, "moments_muB": {"cell": 0.0, "Ru54": 0.0, "Ru60": 0.67, "Ru62": -0.66}, "work_function_eV": 5.38, "cell's_moment_by_method_muB": {"r²SCAN+rVV10": 0.0, "rev-vdW-DF2": 0.0, "RPBE": 0.0}, "dipole_e_Å": -0.25}, {"state": "the leaving gas", "is": "a molecule of RuOCl₃", "lengths_Å": {"Ru65–Cl69": 2.2}, "bonded_neighbours_Å": {"Ru65": "O66 1.65, Cl68 2.20, Cl69 2.20, Cl67 2.22", "Cl69": "Ru65 2.20"}, "bader_charges_e": {"Ru65": 1.6, "Cl69": -0.35}, "moments_muB": {"molecule": 1.0, "Ru65": 0.61, "O66": 0.16}, "homo_lumo_gap_eV": {"r²SCAN+rVV10": 0.89}}]}, "structures": {"about": "Positions in Å of the reacting groups and the atoms that hold them, with the vacuum along +z. The minima and saddles are r²SCAN+rVV10's. The slab is periodic in its plane, so two bonded atoms may be printed a cell apart.", "the path's start": "Ru49 4.04 5.31 12.93; Ru54 1.33 1.07 13.02; Ru55 1.37 5.31 13.02; Ru57 5.37 7.42 13.76; Ru60 0.01 3.20 13.78; Ru61 0.02 7.42 13.77; Ru62 2.67 3.23 13.81; Ru63 2.71 7.45 13.69; Ru64 5.42 3.28 13.83; Ru65 3.02 5.35 15.20; O66 4.04 3.70 15.25; Cl67 1.54 7.08 15.81; Cl68 5.02 6.68 16.01; Cl69 1.18 1.82 15.37", "saddle 1": "Ru49 4.03 5.31 12.93; Ru54 1.33 1.04 13.03; Ru55 1.34 5.31 13.02; Ru57 5.36 7.43 13.76; Ru60 0.02 3.20 13.73; Ru61 0.03 7.44 13.78; Ru62 2.66 3.23 13.80; Ru63 2.71 7.45 13.69; Ru64 5.40 3.28 13.82; Ru65 3.00 5.34 15.20; O66 4.03 3.70 15.25; Cl67 1.53 7.08 15.82; Cl68 5.01 6.68 16.01; Cl69 1.15 1.90 15.39", "saddle 2": "Ru49 4.03 5.31 12.93; Ru54 1.33 1.03 12.98; Ru55 1.35 5.31 13.03; Ru57 5.37 7.48 13.75; Ru60 0.01 3.18 13.73; Ru61 0.04 7.43 13.78; Ru62 2.64 3.20 13.83; Ru63 2.72 7.45 13.69; Ru64 5.39 3.24 13.81; Ru65 3.03 5.36 15.20; O66 4.05 3.72 15.23; Cl67 1.53 7.09 15.82; Cl68 4.99 6.74 16.00; Cl69 1.13 2.40 15.66", "the path's end": "Ru49 4.02 5.33 12.96; Ru54 1.34 1.06 12.98; Ru55 1.36 5.30 13.00; Ru57 5.37 7.47 13.75; Ru60 0.04 3.15 13.74; Ru61 0.03 7.42 13.78; Ru62 2.68 3.16 13.73; Ru63 2.71 7.44 13.71; Ru64 5.36 3.24 13.81; Ru65 2.85 5.23 15.29; O66 3.94 3.58 15.25; Cl67 1.53 7.14 15.84; Cl68 4.85 6.49 15.87; Cl69 0.90 3.84 15.88"}, "notes_on_the_results": {"doubts": ["In r²SCAN+rVV10 this slab is slightly lower with weak magnetic moments, which are probably an artefact of the functional.", "At saddle 1 none of the step's own bonds is clearly forming or breaking: each is either well beyond a bond's length or little changed by the unstable mode, in which Cl70 moves most. So it's either a very loose saddle or that of another motion on the way, such as a group's turning. Values that rest on it are this path's, and a better path may lie lower.", "The program warned of the electronic state or energy of the surface after the step (unconfirmed state).", "The program warned of the electronic state or energy of saddle 2 (unconfirmed state).", "The program warned of the electronic state or energy of intermediate 2 (unconfirmed state)."]}, "run_times": ["search for an adatom's site with the learned potential PET-MAD and D3(BJ), 2 runs (72 atoms): 704 to 769 s each on 16 vCPUs (AMD EPYC).", "r²SCAN+rVV10 relaxation, with the learned potential PET-MAD choosing the steps, 14 runs (67 to 72 atoms): 228 to 3,072 s each on 16 vCPUs (AMD EPYC, AMD EPYC 9755, Intel Xeon, Intel Xeon 6975P-C).", "r²SCAN+rVV10 single point, with a search for lower electronic states, 18 runs (67 to 72 atoms): 1,935 to 13,269 s each on 16 vCPUs (AMD EPYC, AMD EPYC 9755, Intel Xeon, Intel Xeon 6975P-C, Intel Xeon Platinum 8259CL).", "r²SCAN+rVV10 relaxations of a molecule in the DFT code, from several shapes and spins (5 atoms): 2,396 s on 8 vCPUs (Intel Xeon).", "starts for a second search with the learned potential PET-MAD and D3(BJ), 2 runs (72 atoms): 158 to 188 s each on 8 vCPUs (Intel Xeon).", "searches for saddles and their ends with a learned potential, and not DFT, 7 runs (72 atoms): 5 to 121 s each on one shared H100.", "single points on a second search's paths with the learned potential PET-MAD and D3(BJ), 2 runs (72 atoms): 74 to 79 s each on 4 vCPUs (Intel Xeon).", "search for the step's paths with the learned potential PET-MAD and D3(BJ), 2 runs (72 atoms): 540 to 878 s each on 16 vCPUs (Intel Xeon).", "r²SCAN+rVV10 search for saddles and their ends in the DFT code, with the learned potential PET-MAD choosing the steps, 2 runs (72 atoms): 8,370 to 24,616 s each on 16 vCPUs (AMD EPYC 9755, Intel Xeon 6975P-C).", "relaxations with the learned potential PET-MAD and D3(BJ) (67 atoms): 327 s on 8 vCPUs (Intel Xeon).", "r²SCAN+rVV10 relaxation of a molecule in the DFT code, with the learned potential PET-MAD choosing the steps, 2 runs (5 atoms): 237 to 249 s each on 8 vCPUs (AMD EPYC, AMD EPYC 9755).", "r²SCAN+rVV10 single point of a molecule in the DFT code, with a search for lower electronic states, 2 runs (5 atoms): 100 to 127 s each on 8 vCPUs (AMD EPYC, AMD EPYC 9755).", "rev-vdW-DF2 single point of a molecule in the DFT code, with a search for lower electronic states (5 atoms): 91 s on 8 vCPUs (AMD EPYC 9755).", "RPBE single point of a molecule in the DFT code, with a search for lower electronic states (5 atoms): 37 s on 8 vCPUs (AMD EPYC 9755).", "rev-vdW-DF2 single point, with a search for lower electronic states, 3 runs (72 atoms): 371 to 697 s each on 16 vCPUs (AMD EPYC 9755, Intel Xeon 6975P-C).", "RPBE single point, with a search for lower electronic states, 3 runs (72 atoms): 449 to 654 s each on 16 vCPUs (AMD EPYC 9755, Intel Xeon 6975P-C).", "rev-vdW-DF2 single points on 3 structures in the DFT code, with a search for lower electronic states (72 atoms): 1,248 s on 16 vCPUs (Intel Xeon 6975P-C).", "RPBE single points on 3 structures in the DFT code, with a search for lower electronic states (72 atoms): 2,974 s on 16 vCPUs (Intel Xeon Platinum 8259CL).", "r²SCAN+rVV10 force constants by finite differences in the DFT code, 5 runs (67 to 72 atoms): 5,753 to 10,104 s each on 16 vCPUs (AMD EPYC 9755, Intel Xeon 6975P-C).", "r²SCAN+rVV10 force constants by finite differences in the DFT code (5 atoms): 372 s on 8 vCPUs (AMD EPYC 9755).", "relaxations with a learned potential, and not DFT (72 atoms): 1 s on one shared H100.", "r²SCAN+rVV10 rough relaxation of a proposed saddle across its mode in the DFT code, with the learned potential PET-MAD choosing the steps, 7 runs (72 atoms): 1,239 to 2,325 s each on 16 vCPUs (AMD EPYC 9755).", "r²SCAN+rVV10 rough relaxation of a proposed minimum in the DFT code, with the learned potential PET-MAD choosing the steps, 3 runs (72 atoms): 1,371 to 1,749 s each on 16 vCPUs (AMD EPYC 9755)."]}